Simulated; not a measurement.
{"step": "SiBrN(CH3)2* → SiN(CH3)2* + Br*", "face": "C49-TiSi₂(021)", "about": "Part of a network of reactions for the thermal atomic layer deposition of TiSi2 on itself. The slab was cut from the crystal at rev-vdW-DF2's lattice (a = 3.537, b = 13.585, c = 3.572 Å), and is 8.6 Å thick, with its lowest 56% of atoms held and Si outermost. In rev-vdW-DF2 it had the lowest surface energy, by only 0.1%, of 34 endings of 9 low-index faces that aren't polar, each in its smallest cell, at chemical potentials midway between those of the film's equilibria with its two neighbouring solids. In rev-vdW-DF2's tests of this slab with Cl, CO and an adatom, a finer k-mesh than the energies' moved an energy of adsorption by up to 0.010 eV (0.7%), a wider cell (where the site was the same) by 0.01 eV (0.8%), and more held layers by 0.04 eV (3.3%), where the percentages are of those energies' mean size. By rev-vdW-DF2's static energies this ending would take up more Si even at the film's Si-poor limit, so a lone fragment here binds to a face that would probably be partly covered. The solid TiSi2 of a cycle's reactions is the usual form, against which this one's static energy is -0.015 eV an atom in rev-vdW-DF2. The film is taken to be this form of the crystal, though it may grow in another, or be amorphous.", "method": "Plane-wave PAW DFT in our DFT code. rev-vdW-DF2 made the structures and vibrations, from starts that learned potentials proposed, and r²SCAN+rVV10, optB88-vdW and RPBE are single points on those structures. optB88-vdW is close kin to rev-vdW-DF2, so their agreement shows little, and RPBE has no dispersion, so it binds large fragments too weakly. A star marks what is adsorbed. Each fragment is alone in its cell on a clean face, where a film that grows is crowded and rough. Energies are electronic, with no zero-point energy unless they say so. The slab is Ti30Si60, with its lowest 50 atoms held, in a cell of 1.36 nm² by 25 Å, with a dipole correction. Its k-mesh is 2×2 shifted for structures and 3×3 for energies, which are extrapolated from a Gaussian smearing of 0.2 eV. Each energy had a search for lower electronic states. rev-vdW-DF2's also tested for a magnet, and the other methods have spin only where it found one. Wavenumbers are with the slab held still, so by the reduced mass the stretch of a bond to one of its atoms is too low, by up to about half where that atom is much the lighter. Reactants and products are each at their lowest found, and apart, from runs that aren't among those timed here. Atoms count as bonded within 1.22 times the sum of their covalent radii plus 0.1 Å, and hollows of different stacking aren't told apart.", "search": "The learned potential PET-MAD began 18 scans and 40 guesses with the bonds half made, and refined the lowest, which it also tried at 24 other places. Another learned potential climbed from 32 copies of the lowest tops. DFT tried 4 of the lowest paths, and a lower one may exist. Moves between sites and conformers are taken to be faster than the step. One calculator jumped between all these structures, which is the likely cause of any warning on its trajectory's energy.", "known_errors": ["Against 15 barriers of small molecules on Ru, Rh, Ir and NiAl, derived from measurements (three are those of functionals that match molecular beams, one of them RPBE), the mean absolute error was 0.41 eV (46% of the mean size) in rev-vdW-DF2, 0.50 (55%) in r²SCAN+rVV10, 0.35 (39%) in optB88-vdW and 0.16 (18%) in RPBE. On average rev-vdW-DF2 put the 7 from the gas 0.56 eV (77%) too low, the 5 splittings on the surface 0.29 eV (31%) too low and the 3 recombinations 0.28 eV (22%) too high. In rev-vdW-DF2, 29 differences between them of over 0.2 eV (0.87 on average) were 58% off, and 86% had the right sign. So rev-vdW-DF2 missed our pass mark (0.2 eV and 25%, with differences under 50% off and 85% right in sign). RPBE met it. Trends between faces are barely tested. No measured case had a halogen, a precursor or a large ligand, or was on Mo or a silicide.", "A random 162 steps were searched again on PET-MAD alone, about three times as hard and from another seed. In rev-vdW-DF2 its top was over 0.1 eV lower (about 14% of a typical barrier) in 24, and that much higher in 11. Only 10 of the lower ones were converged saddles that lead to the products, and those were at most 0.5 eV lower.", "As a test of the program alone, VASP made r²SCAN+rVV10 single points on the same structures for 1099 steps of smaller fragments without spin. Its barriers differed from our DFT code's by a mean 0.004 eV (0.6% of their mean size), and by at most 0.03."], "outcome": "The top is a saddle that was converged on DFT's forces, with a negative curvature along its mode. DFT relaxations from its two sides gave the structures before and after it. Those could stop at 0.05 eV/Å, so either may be a shelf and no true minimum.", "top_above_the_reactants_eV": {"rev-vdW-DF2": 0.48, "r²SCAN+rVV10": 0.59, "optB88-vdW": 0.45, "RPBE": 0.3, "range": "0.29 eV, 64% of their mean size (0.14 eV without RPBE)"}, "reaction_energy_eV": {"rev-vdW-DF2": -0.54, "r²SCAN+rVV10": -0.6, "optB88-vdW": -0.47, "RPBE": -0.61, "range": "0.14 eV, 25% of their mean size (0.13 eV without RPBE)", "signs": "agree"}, "rates": {"about": "By transition-state theory, at kT/h over the highest in free energy of the top and the two sides, with no tunnelling, diffusion or count of equivalent paths. Where two fragments meet, a constant is per site, and is to be multiplied by both coverages. The adsorbate's atoms vibrate harmonically on a rigid slab, with imaginary modes and those under 50 cm⁻¹ raised to that, which understates the entropy of what is loosely bound.", "°C": [200, 300, 400], "forward": {"rev-vdW-DF2_zero_point_change_to_the_top_eV": -0.04, "rev-vdW-DF2_prefactor_over_the_top_at_300_°C_per_s": "6.3e+13", "log10_rate_constant_per_s": {"rev-vdW-DF2": [9.0, 9.9, 10.5], "r²SCAN+rVV10": [7.9, 9.0, 9.7], "optB88-vdW": [9.4, 10.2, 10.8], "RPBE": [10.9, 11.5, 11.9], "range": [3.0, 2.5, 2.2], "range_without_RPBE": [1.5, 1.2, 1.1]}}, "backward": {"rev-vdW-DF2_zero_point_change_to_the_top_eV": 0.0, "rev-vdW-DF2_prefactor_over_the_top_at_300_°C_per_s": "2.9e+12", "log10_rate_constant_per_s": {"rev-vdW-DF2": [1.6, 3.5, 4.8], "r²SCAN+rVV10": [-0.1, 2.1, 3.6], "optB88-vdW": [2.7, 4.4, 5.6], "RPBE": [2.7, 4.4, 5.6], "range": [2.8, 2.3, 2.0], "range_without_RPBE": [2.8, 2.3, 2.0]}}}, "in_rev-vdW-DF2": {"apart": {"SiBrN(CH3)2*": "N to 1 Si; Si to 2 Si and 1 Ti", "Br*": "Br to 1 Si and 1 Ti", "SiN(CH3)2*": "Si to 4 Si and 2 Ti"}, "along_the_path": {"before": {"eV_against_the_top_on_the_structures_mesh": -0.44, "parting_Si10–Br11_Å": 2.28, "bonded": "N to 1 Si; Si to 2 Si and 1 Ti"}, "top": {"eV_against_the_top_on_the_structures_mesh": 0.0, "parting_Si10–Br11_Å": 2.66, "bonded": "Si to 2 Si and 1 Ti; Br to 1 Si"}, "after": {"eV_against_the_top_on_the_structures_mesh": -0.25, "parting_Si10–Br11_Å": 3.82, "bonded": "Si to 2 Si and 1 Ti; Br to 1 Si"}}, "at_the_top": {"bonds_to_the_slab_Å": {"Si10–Si(s)": [2.36, 2.62], "Si10–Ti(s)": [2.54], "Br11–Si(s)": [2.53]}, "own_bonds_Å": {"C1–N5": 1.46, "N5–C6": 1.46, "N5–Si10": 1.72, "Si10–Br11": 2.66}, "bader_charge_e": -0.32, "bader_charges_e": {"C1": 0.35, "N5": -1.45, "C6": 0.34, "Si10": 0.91, "Br11": -0.55}, "work_function_eV": {"clean": 4.95, "with_it": 4.56}, "d_band_centre_of_the_bonded_atoms_when_clean_eV": 1.01, "largest_move_of_a_slab_atom_Å": 0.2, "wavenumbers_cm-1": "43i 39 51 58 75 87 137 153 184 193 201 296 327 379 666 973 1047 1071 1117 1153 1265 1395 1416 1420 1429 1439 1460 2888 2893 2934 2941 2998 3016", "structure_Å": "C1 0.00 0.00 3.47; H2 -0.38 -0.96 3.10; H3 1.09 -0.10 3.65; H4 -0.48 0.22 4.45; N5 -0.25 1.07 2.52; C6 0.22 2.38 2.94; H7 -0.02 3.14 2.19; H8 -0.25 2.67 3.90; H9 1.32 2.37 3.08; Si10 -1.29 0.89 1.16; Br11 -3.56 1.26 2.50; Ti(s) -1.87 1.26 -1.29; Si(s) 0.76 1.48 -0.36; Si(s) -1.64 -1.23 0.17; Si(s) -4.22 1.11 0.06"}}, "run_times": ["a search for a fragment's poses with the learned potential PET-MAD (101 atoms): 1,340 s on 16 vCPUs (Intel Xeon).", "a search for a step's saddles with the learned potential PET-MAD (101 atoms): 878 s on 16 vCPUs (Intel Xeon).", "rev-vdW-DF2 search for a saddle and its ends in our DFT code, with the learned potential PET-MAD choosing the steps, 2 runs (101 atoms): 467 to 3,382 s each on 16 vCPUs (Intel Xeon).", "rev-vdW-DF2 relaxation of a slab in our DFT code (90 atoms): 52 s on 16 vCPUs (Intel Xeon).", "rev-vdW-DF2 single point on a slab in our DFT code, with a search for lower electronic states, 3 runs (90 to 101 atoms): 31 to 285 s each on 16 vCPUs (AMD EPYC, Intel Xeon).", "r²SCAN+rVV10 single point on a slab in our DFT code, with a search for lower electronic states, 2 runs (90 to 101 atoms): 119 to 260 s each on 16 vCPUs (AMD EPYC, Intel Xeon).", "optB88-vdW single point on a slab in our DFT code, with a search for lower electronic states, 2 runs (90 to 101 atoms): 33 to 47 s each on 16 vCPUs (AMD EPYC).", "RPBE single point on a slab in our DFT code, with a search for lower electronic states, 2 runs (90 to 101 atoms): 44 to 45 s each on 16 vCPUs (AMD EPYC).", "searches for saddles and their ends with a learned potential, and not DFT (101 atoms): 25 s on one shared H100.", "rev-vdW-DF2 force constants of an adsorbate by finite differences in our DFT code, 2 runs (101 atoms): 1,440 to 1,735 s each on 16 vCPUs (Intel Xeon)."]}